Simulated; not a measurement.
{"material": "amorphous Ti₈₂Al₁₈ oxide", "family": "optical oxide films and glasses", "design": {"base": "Ti", "second": "Al", "second_percent": 18, "third": null, "third_percent": 0, "fourth": null, "fourth_percent": 0}, "nominal_atomic_percent": {"Al": 6.19, "O": 65.64, "Ti": 28.18}, "method": "One cell of this glass, which learned potentials quenched from the melt and DFT then relaxed. One cell's values scatter about the glass's. Springs kept the hot anions from pairing. So fast a quench leaves more disorder than a real glass has, and the composition may really crystallise or unmix. VASP then calculated the cells in r²SCAN+rVV10 at one k-point, without spin. A cell counts as relaxed if no force is over 0.15 eV/Å. A learned potential proposes how the ions follow a strain or a field, and directions in which it slides are pinned. That can leave one cell's modulus a fifth too high. The moduli are Voigt's averages, an upper bound. Neighbours are counted within 1.32 times the cation's usual distance to its three nearest anions, and their means are over the cations. The mean bond length averages each kind of bond's median. The formation energy is from the elements' crystals and molecules, whose runs had their own cutoff and k-meshes, with no correction. The electrons' responses are plain r²SCAN's. The spectrum is of independent electrons on a finer mesh, with the empty bands raised by HSE06's shift. Tauc's line is fitted where α is 30,000 to 200,000 per cm, and no gap is given where it ends well below the cells' lowest transitions. The index is at 633 nm, from ε∞ in a finite field, with that spectrum's dispersion.", "check_against_measurements": {"summary": "Against measurements on dense films and bulk glasses of oxides and oxynitrides, this method's mean error, and its root-mean-square error in a change, were: density 1% low and 5% (45 cases); Young's modulus 18% low and 21% (29 cases); index 1% high and 3% (34 cases); dielectric constant κ 3% low and 37% (76 cases); Tauc gap 13% low and 23% (31 cases, and 1 with no value). Over amorphous materials of all sorts, they were 1% high and 2% for 50 bond lengths, and 1% high and 13% for 53 coordination numbers. No formation energy or thermal conductivity was compared.", "properties": {"density": {"bar": "met", "least_change_taken_as_resolved": "12%"}, "Young's modulus": {"bar": "missed, with an error in a change of 21% (23% among films), against a bar of 11% and 64% for predicting no change", "least_change_taken_as_resolved": "26%"}, "refractive index": {"bar": "missed, with an error in a change of 4.1% among films, against a bar of 3.5% and 19% for predicting no change", "least_change_taken_as_resolved": "7%"}, "dielectric constant κ": {"bar": "missed, with an error in a change of 37% (45% among films), against a bar of 15% and 90% for predicting no change", "least_change_taken_as_resolved": "57%"}, "Tauc gap": {"bar": "missed, with an error in a change of 23%, against a bar of 9% and 39% for predicting no change", "least_change_taken_as_resolved": "26%"}, "mean bond length": {"bar": "missed, with an error in a change of 2.7% among films, against a bar of 2% and 22% for predicting no change", "least_change_taken_as_resolved": "4%"}, "mean coordination number": {"bar": "missed, with an error in a change of 13% (15% among films), against a bar of 10% and 69% for predicting no change", "least_change_taken_as_resolved": "17%"}}}, "atoms_in_the_cell": {"Al": 6, "O": 65, "Ti": 28}, "density_g_per_cm3": 3.73, "youngs_modulus_gpa": 119.178, "mean_coordination": 5.353, "mean_bond_length_angstrom": 1.917, "formation_energy_ev_per_atom": -3.27, "static_dielectric_constant": 23.419, "refractive_index": 2.272, "tauc_gap_ev": 4.116, "bulk_modulus_gpa": 110.498, "shear_modulus_gpa": 45.135, "electronic_dielectric_constant": 4.877, "hse06_gap_between_levels_at_gamma_ev": 4.042, "failures": [], "structure_from_the_learned_potential": {"cubic_cell_side_angstrom": 10.406, "positions_angstrom": {"Al": [[8.022, 6.393, 1.126], [3.513, 2.285, 4.229], [1.362, 9.349, 3.392], [8.546, 2.304, 6.434], [0.712, 0.564, 5.503], [5.924, 10.334, 8.738]], "O": [[1.733, 9.419, 5.17], [6.875, 10.355, 10.328], [4.321, 2.295, 5.956], [0.059, 0.218, 3.853], [0.865, 6.45, 7.712], [7.2, 4.176, 2.611], [5.151, 0.298, 7.105], [8.463, 6.001, 4.787], [4.69, 9.113, 9.066], [5.235, 9.804, 4.433], [5.245, 1.623, 9.05], [5.891, 6.645, 9.032], [8.495, 8.105, 0.713], [3.052, 9.016, 2.854], [8.996, 0.114, 1.157], [6.254, 6.38, 1.303], [0.073, 4.305, 4.033], [6.886, 0.632, 2.504], [9.869, 8.004, 5.679], [10.177, 0.442, 9.528], [10.191, 2.101, 5.891], [0.42, 7.84, 3.198], [3.452, 6.361, 8.601], [4.147, 0.053, 0.875], [2.86, 3.946, 4.138], [8.478, 7.06, 7.65], [8.586, 5.432, 10.159], [7.927, 8.539, 3.25], [1.988, 1.716, 4.968], [3.794, 7.327, 0.538], [0.564, 7.18, 0.407], [6.02, 4.199, 10.039], [7.33, 8.807, 5.958], [9.148, 4.753, 7.909], [3.932, 5.262, 6.289], [5.598, 8.894, 2.033], [1.966, 6.64, 5.227], [9.99, 8.467, 8.904], [3.14, 1.234, 2.754], [8.136, 3.78, 5.518], [5.223, 1.888, 3.847], [0.853, 4.628, 1.61], [6.405, 6.405, 5.992], [1.254, 4.418, 9.384], [5.374, 2.245, 1.391], [0.95, 2.082, 1.444], [8.293, 2.325, 8.223], [0.935, 9.917, 1.682], [2.01, 9.566, 9.973], [2.847, 2.075, 10.325], [2.642, 6.357, 2.698], [4.757, 6.911, 4.004], [3.683, 3.534, 8.352], [3.617, 4.453, 0.558], [2.208, 1.036, 7.69], [7.451, 1.198, 5.685], [8.886, 2.415, 2.948], [8.002, 2.564, 0.232], [9.178, 6.082, 2.47], [4.642, 7.911, 6.655], [1.476, 4.186, 6.64], [6.659, 4.607, 7.661], [2.138, 8.664, 7.71], [7.721, 10.157, 8.169], [10.287, 10.114, 6.903]], "Ti": [[4.666, 2.911, 10.286], [7.952, 5.426, 6.575], [1.131, 10.163, 8.347], [7.29, 9.437, 1.627], [3.265, 8.23, 9.291], [8.679, 4.37, 3.768], [5.086, 5.911, 0.028], [3.332, 5.691, 4.557], [0.869, 6.341, 2.015], [10.077, 1.151, 2.296], [5.159, 6.199, 7.357], [5.746, 0.919, 5.435], [1.887, 3.675, 0.488], [4.916, 0.376, 2.553], [2.484, 0.613, 1.054], [2.432, 4.879, 8.002], [5.704, 8.124, 5.288], [4.071, 7.692, 2.365], [3.908, 1.781, 7.619], [7.188, 2.513, 1.932], [1.257, 7.929, 6.213], [10.173, 8.986, 0.287], [1.071, 3.348, 5.177], [9.894, 6.415, 8.809], [8.39, 0.922, 9.626], [7.777, 4.018, 9.123], [8.67, 8.886, 7.112], [9.14, 7.514, 3.962]]}}, "structure_relaxed_by_dft": {"cubic_cell_side_angstrom": 10.421, "positions_angstrom": {"Al": [[8.052, 6.404, 1.122], [3.524, 2.293, 4.244], [1.357, 9.36, 3.412], [8.556, 2.309, 6.43], [0.724, 0.577, 5.526], [5.93, 10.351, 8.75]], "O": [[1.736, 9.441, 5.194], [6.894, 10.39, 10.34], [4.357, 2.305, 5.952], [0.071, 0.229, 3.874], [0.862, 6.45, 7.736], [7.204, 4.179, 2.625], [5.169, 0.295, 7.108], [8.48, 6.01, 4.799], [4.703, 9.124, 9.083], [5.248, 9.812, 4.444], [5.245, 1.621, 9.058], [5.872, 6.646, 9.04], [8.503, 8.116, 0.73], [3.047, 9.026, 2.871], [9.0, 0.11, 1.16], [6.289, 6.377, 1.303], [0.088, 4.348, 4.017], [6.878, 0.632, 2.496], [9.896, 8.035, 5.708], [10.186, 0.415, 9.557], [10.21, 2.115, 5.895], [0.422, 7.843, 3.255], [3.433, 6.38, 8.589], [4.157, 0.043, 0.899], [2.868, 3.951, 4.141], [8.458, 7.066, 7.625], [8.6, 5.459, 10.148], [7.958, 8.583, 3.265], [2.002, 1.728, 4.994], [3.812, 7.325, 0.54], [0.609, 7.254, 0.51], [6.04, 4.203, 10.044], [7.358, 8.808, 5.95], [9.152, 4.749, 7.881], [3.934, 5.265, 6.301], [5.608, 8.89, 2.05], [1.995, 6.662, 5.251], [9.982, 8.45, 8.931], [3.135, 1.217, 2.777], [8.138, 3.784, 5.509], [5.227, 1.872, 3.843], [0.847, 4.651, 1.56], [6.395, 6.409, 5.981], [1.269, 4.359, 9.362], [5.391, 2.271, 1.379], [0.943, 2.076, 1.442], [8.284, 2.335, 8.221], [0.926, 9.926, 1.697], [2.034, 9.591, 9.99], [2.868, 2.07, 10.362], [2.652, 6.351, 2.719], [4.757, 6.926, 4.005], [3.692, 3.528, 8.355], [3.615, 4.462, 0.523], [2.224, 1.045, 7.703], [7.476, 1.184, 5.688], [8.903, 2.422, 2.936], [8.03, 2.583, 0.231], [9.182, 6.09, 2.481], [4.645, 7.93, 6.662], [1.483, 4.206, 6.617], [6.658, 4.61, 7.671], [2.132, 8.682, 7.742], [7.73, 10.169, 8.177], [10.316, 10.148, 6.93]], "Ti": [[4.666, 2.922, 10.286], [7.933, 5.416, 6.558], [1.149, 10.198, 8.376], [7.303, 9.449, 1.655], [3.274, 8.236, 9.318], [8.701, 4.391, 3.754], [5.115, 5.906, 0.041], [3.348, 5.705, 4.556], [0.864, 6.342, 2.069], [10.088, 1.144, 2.306], [5.149, 6.208, 7.351], [5.765, 0.916, 5.443], [1.88, 3.666, 0.477], [4.911, 0.355, 2.581], [2.485, 0.612, 1.068], [2.425, 4.887, 7.999], [5.721, 8.128, 5.302], [4.068, 7.705, 2.366], [3.929, 1.794, 7.615], [7.188, 2.524, 1.923], [1.279, 7.947, 6.238], [10.175, 8.99, 0.296], [1.07, 3.359, 5.161], [9.845, 6.407, 8.754], [8.399, 0.925, 9.653], [7.781, 4.017, 9.124], [8.689, 8.913, 7.127], [9.152, 7.54, 4.008]]}}, "run_times": ["melt and quench on the learned potential PET-MAD-S 1.6 (with VASP's single points, to correct its pressure), 6 runs (99 atoms): 7,193 to 10,864 s each on 4 vCPUs (AMD EPYC).", "r²SCAN+rVV10 relaxation in VASP, 6 runs (99 atoms): 450 to 2,067 s each on 16 vCPUs (AMD EPYC, Intel Xeon).", "r²SCAN response to a field in VASP, 4 runs (99 atoms): 736 to 1,380 s each on 16 vCPUs (AMD EPYC, Intel Xeon).", "r²SCAN+rVV10 force constants in VASP, 4 runs (99 atoms): 692 to 1,375 s each on 16 vCPUs (AMD EPYC).", "r²SCAN+rVV10 elastic constants in VASP, 6 runs (99 atoms): 1,104 to 3,248 s each on 16 vCPUs (AMD EPYC, Intel Xeon).", "HSE06 levels in VASP, 4 runs (99 atoms): 232 to 414 s each on 16 vCPUs (AMD EPYC, Intel Xeon).", "r²SCAN optical spectrum in VASP, 4 runs (99 atoms): 473 to 769 s each on 16 vCPUs (AMD EPYC, Intel Xeon)."]}